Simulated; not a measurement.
{"film": "amorphous Si₃N₄", "guest": "Mn", "charge": "+1", "method": "Plane-wave PAW DFT in our DFT code, at Γ, in fixed periodic cells with one added atom of the guest. Many starts were proposed by a learned potential, and r²SCAN found every structure here, with a cutoff of 330 eV, coarse grids and a held total spin. Energies are single points at those structures, with a free spin and the program's search for lower electronic states, in r²SCAN, r²SCAN+rVV10 and PBEsol at 570 eV, and in HSE06 and DD-PBE0 at 510 eV. (The cutoffs are smooth, and the program's warnings quote their upper ends, 10% higher.) Another method may prefer another site, spin or path than r²SCAN's. DD-PBE0 is PBE0 with 1/ε∞ of exact exchange, here 0.24. A full shell with a wide gap was tested for a magnetic state only in r²SCAN. There is no spin–orbit coupling, and no thermal or zero-point term. A cell's highest filled and lowest empty Kohn–Sham levels are given where they lie at the guest, shifted for its images, which can put them outside the gap.", "cells": "The film is modelled by 6 periodic cells, with no surface, which were chosen from 32 for a low energy, a wide gap and few dangling bonds. First learned NEP potentials quenched them from the melt at a median rate of about 20 K/ps and a chosen density, with springs against gas molecules, and the learned PET-MAD-S 1.6 annealed those. r²SCAN, in an earlier build of our DFT code, then aged each by keeping whichever of over 100 local disturbances lowered it, and r²SCAN+rVV10 relaxed it to zero stress. This record uses 4 of them.", "check_against_measurements": "This film and charge haven't been checked. In the method's main check, which it missed, singly charged ions' barriers in SiO₂ and As₂Se₃ were about a quarter too low. Six looser comparisons were from 56% too low to 31% too high, and four disputed or doubtful measurements were missed by factors of 2 to 9.", "known_errors": "Cells' barriers scatter by a median 21% of their mean. A missed chain leaves a barrier too high, and a missed site too low. Searched twice as hard from another seed, 11 barriers under 2.8 eV moved by a mean of 7% (37% at worst). Higher ones are usually too high: 11 moved by a mean of 12% (39% at worst), mostly downwards. The RPA, at r²SCAN's structures, differed from 113 full shells' barriers by a mean of 4%, and VASP's r²SCAN from 14 barriers by 1%. In cells four times as large, 9 barriers at charge +1 moved by a mean of 1.4%, and 3 other saddles weren't found again. Real films have rarer and deeper traps, and other defects, than a few small cells do.", "film_alone": {"atoms_in_a_cell": {"N": 64, "Si": 48}, "density_g_per_cm3": 3.08, "r²SCAN_permittivity_at_Γ_as_a_median_of_three_cells": {"static": 8.44, "optical": 4.11}, "gap_at_Γ_eV": {"r²SCAN": 3.44, "r²SCAN+rVV10": 3.4, "PBEsol": 2.91, "HSE06": 4.31, "DD-PBE0": 4.98}, "flaws_summed_over_these_cells": {"N with 4 bonds": 14, "N with 2 bonds": 8, "Si with 5 bonds": 6}}, "definitions": "A cell's barrier is the highest top on the lowest chain of hops found that takes the guest from its lowest site to a site at least 10 Å away, and counts from the lowest site. The search, in r²SCAN, pulled the guest from the low sites in many directions, ran elastic bands between some of them, converged the saddles that mattered, and relaxed to both sides of each. The other methods were run only at the first site and r²SCAN's one or two highest tops, so they can miss their own highest. It's that atom's own barrier, with no field and no other defect. The charge is the whole cell's, and the barrier has no correction for its images. The film's strain energy is that of its atoms as they stand, with the guest taken away, over the untouched film. Its lasting change compares the last site with the first, each emptied and relaxed. Two of the film's atoms count as bonded up to 0.33 Å over their covalent radii's sum, unless both are Si, Ge, B or P and they share two or more N, O or C neighbours. A bond is listed as broken or made only if their distance also changes by over 0.5 Å, and a metal's contacts with metals, Si or Ge aren't listed.", "this_charge's_mean_energy_over_the_stablest_at_mid-gap_eV": {"r²SCAN": 0.29, "HSE06": 0.16}, "mean_barrier_eV": {"r²SCAN": 3.54, "r²SCAN+rVV10": 3.55, "PBEsol": 3.06, "HSE06": 3.59, "DD-PBE0": 3.58}, "methods_spread_percent_of_r²SCAN's": 15, "methods_agree_on_the_cells'_order": true, "rates": {"about": "log₁₀ of the rate a second of such a move, from each method's mean barrier, with an assumed prefactor of 10¹³ a second, no field, and the film and the charge unchanged. An error of 0.2 eV is 1.5 powers of ten at 400 °C.", "100 °C": {"r²SCAN": -34.8, "r²SCAN+rVV10": -34.9, "PBEsol": -28.3, "HSE06": -35.5, "DD-PBE0": -35.4, "r²SCAN's_slowest_and_fastest_cells": [-43.2, -31.0]}, "400 °C": {"r²SCAN": -13.5, "r²SCAN+rVV10": -13.6, "PBEsol": -9.9, "HSE06": -13.9, "DD-PBE0": -13.8, "r²SCAN's_slowest_and_fastest_cells": [-18.1, -11.4]}}, "by_cell": {"cell 1": {"search": "5 paths that a learned potential proposed, 654 pulls (153 of them drawing together atoms of the film that had lost a bond) and 18 bands met 172 sites and 40 converged saddles, in 21,026 force calls, of which the last 7,676 gained little or nothing.", "barrier_eV": {"r²SCAN": 3.35, "r²SCAN+rVV10": 3.36, "PBEsol": 2.69, "HSE06": 3.48, "DD-PBE0": 3.47}, "r²SCAN": {"lowest_site": {"film's_bonds_changed": {"broken": {"Si–N": 5}, "made": {"Si–N": 5}}, "neighbours_Å": "N 2.03, N 2.07, N 2.10, N 2.27", "guest's_Bader_charge_e": 1.37, "cell's_moment_μB": 4.0, "guest's_Hirshfeld_moment_μB": 4.39, "highest_filled_level": {"over_the_film's_valence_edge_eV": 0.23, "share_on_the_guest": 0.02}, "lowest_empty_level": {"over_the_film's_valence_edge_eV": 2.22, "share_on_the_guest": 0.02}, "film's_strain_energy_eV": 2.41, "atoms_within_3.6_Å_of_the_guest_xyz": "N -1.23 -1.44 -0.73; N 1.43 0.04 -1.50; N 0.22 0.70 1.96; N -1.41 1.31 -1.22; Si -2.29 -0.30 -1.38; Si 1.34 -1.66 -2.01; Si 1.82 1.56 1.77; Si 0.91 -0.69 2.90; N 1.33 -2.15 1.97; Si -2.61 1.86 -0.08; Si 3.07 0.60 -0.82; N 2.62 1.87 0.27; Si -1.20 1.41 2.71; N -1.87 2.29 1.42; Si -1.17 -3.12 -0.55; N -0.78 -1.51 3.00; N -3.51 0.38 -0.30; N 2.51 0.21 2.51; Si 1.71 1.02 -2.97; Si -0.83 2.56 -2.35"}, "highest_top": {"distance_from_the_lowest_site_Å": 7.6, "film's_bonds_changed_since_then": {"broken": {"Si–N": 4}, "made": {"Si–N": 5}}, "neighbours_Å": "N 1.98, N 2.15, N 2.18, N 2.31, Si 2.46, Si 2.46, N 2.57, N 2.66", "guest's_Bader_charge_e": 1.06, "cell's_moment_μB": 4.0, "guest's_Hirshfeld_moment_μB": 3.78, "highest_filled_level": {"over_the_film's_valence_edge_eV": 1.32, "share_on_the_guest": 0.41}, "lowest_empty_level": {"over_the_film's_valence_edge_eV": 2.34, "share_on_the_guest": 0.36}, "film's_strain_energy_eV": 1.72, "atoms_within_3.6_Å_of_the_guest_xyz": "N -1.21 0.51 1.48; N 0.45 -2.00 0.67; N -1.04 1.43 -1.27; N 1.67 0.97 -1.27; Si -1.00 -1.53 1.64; Si -0.15 -2.23 -1.03; N -1.67 -1.34 -1.43; Si 0.42 2.24 -1.27; N 0.63 2.52 0.54; Si -0.50 2.08 1.67; Si -1.71 0.22 -2.21; Si 1.74 -0.35 -2.41; N 0.91 -1.91 -2.31; Si -2.73 1.26 1.70"}, "hops": [{"top_eV": 2.19, "neighbours_at_the_top_Å": "N 2.07, N 2.15, Si 2.32, N 2.43, N 2.49, Si 2.50", "next_site_eV": 0.13, "neighbours_there_Å": "N 1.87, N 1.98, N 2.39, Si 2.46", "guest_moves_Å": 3.7, "film's_largest_move_Å": 1.2, "lesser_sites_passed": 1}, {"top_eV": 1.89, "neighbours_at_the_top_Å": "N 2.10, N 2.30, N 2.60, N 2.61", "next_site_eV": 1.46, "neighbours_there_Å": "N 2.13, N 2.19, N 2.30", "guest_moves_Å": 3.9, "film's_largest_move_Å": 0.7, "lesser_sites_passed": 1}, {"top_eV": 2.04, "neighbours_at_the_top_Å": "N 2.19, N 2.25, N 2.52, N 2.52", "next_site_eV": 1.36, "neighbours_there_Å": "N 2.21, N 2.21, N 2.31, Si 2.47", "guest_moves_Å": 1.1, "film's_largest_move_Å": 0.9}, {"top_eV": 2.45, "neighbours_at_the_top_Å": "N 2.08, N 2.32, N 2.38", "next_site_eV": 1.17, "neighbours_there_Å": "N 2.19, N 2.26, N 2.37, Si 2.57", "guest_moves_Å": 1.2, "film's_largest_move_Å": 1.7, "lesser_sites_passed": 3}, {"top_eV": 3.35, "neighbours_at_the_top_Å": "N 1.98, N 2.15, N 2.18, N 2.31, Si 2.46, Si 2.46, N 2.57, N 2.66", "next_site_eV": 1.46, "neighbours_there_Å": "N 2.07, N 2.23, N 2.27, N 2.53, Si 2.66", "guest_moves_Å": 5.8, "film's_largest_move_Å": 0.3}, {"top_eV": 2.81, "neighbours_at_the_top_Å": "N 2.00, N 2.01, Si 2.21, N 2.27, N 2.33, Si 2.49, N 2.70", "next_site_eV": 2.23, "neighbours_there_Å": "N 1.96, N 2.05, N 2.13, N 2.25, Si 2.25, Si 2.49", "guest_moves_Å": 2.8, "film's_largest_move_Å": 0.3}], "film's_bonds_changed_at_the_end": {"broken": {"Si–N": 5}, "made": {"Si–N": 5}}, "lasting_change_in_the_film_eV": 0.0}}, "cell 2": {"search": "9 paths that a learned potential proposed, 654 pulls (181 of them drawing together atoms of the film that had lost a bond) and 12 bands met 151 sites and 60 converged saddles, in 15,530 force calls, of which the last 7,193 gained little or nothing.", "barrier_eV": {"r²SCAN": 3.41, "r²SCAN+rVV10": 3.4, "PBEsol": 3.06, "HSE06": 3.44, "DD-PBE0": 3.42}, "r²SCAN": {"lowest_site": {"film's_bonds_changed": {"broken": {"Si–N": 5}, "made": {"Si–N": 4}}, "neighbours_Å": "N 1.97, N 2.02, N 2.15, N 2.27, Si 2.54", "guest's_Bader_charge_e": 1.25, "cell's_moment_μB": 4.0, "guest's_Hirshfeld_moment_μB": 3.88, "highest_filled_level": {"over_the_film's_valence_edge_eV": 0.04, "share_on_the_guest": 0.21}, "lowest_empty_level": {"over_the_film's_valence_edge_eV": 2.57, "share_on_the_guest": 0.29}, "film's_strain_energy_eV": 3.15, "atoms_within_3.6_Å_of_the_guest_xyz": "N 1.23 1.48 -0.41; N -1.39 -0.24 1.45; N -1.01 0.98 -1.63; N -0.31 -2.24 -0.08; Si 1.97 -0.68 1.45; Si -1.54 -1.97 1.19; Si 0.15 2.14 -1.77; Si -1.14 -2.03 -1.61; N 1.06 -0.23 2.82; N -2.56 -1.10 -1.23; Si 2.46 1.02 -1.60; Si 1.41 2.73 0.73; Si -0.64 -0.63 3.14; Si -2.47 0.40 -2.18; N 0.07 -1.75 -2.86; Si 1.20 -3.16 0.06; N 2.75 -0.60 -1.88; N -0.16 3.40 0.89; Si 1.76 -1.84 -2.50; N 2.37 -2.40 1.19; N -0.75 -2.30 2.65"}, "highest_top": {"distance_from_the_lowest_site_Å": 9.5, "film's_bonds_changed_since_then": {"broken": {"Si–N": 2}, "made": {"Si–N": 3}}, "neighbours_Å": "N 2.14, N 2.14, N 2.18, Si 2.36, Si 2.38, Si 2.49, N 2.60, N 2.64", "guest's_Bader_charge_e": 0.84, "cell's_moment_μB": 4.0, "guest's_Hirshfeld_moment_μB": 3.65, "highest_filled_level": {"over_the_film's_valence_edge_eV": 0.48, "share_on_the_guest": 0.55}, "lowest_empty_level": {"over_the_film's_valence_edge_eV": 2.48, "share_on_the_guest": 0.63}, "film's_strain_energy_eV": 1.16, "atoms_within_3.6_Å_of_the_guest_xyz": "N -0.36 1.71 1.24; N 1.09 -0.59 -1.74; N 0.95 -0.68 1.83; Si -0.04 -1.98 1.29; Si 0.14 2.35 -0.39; Si -0.32 0.31 -2.45; N -1.72 -1.75 0.87; N -1.86 -0.17 -1.86; Si 0.57 0.87 2.46; N 0.03 1.92 -2.02; N 0.91 -2.75 0.09; Si 0.90 -2.38 -1.54; Si -1.91 2.49 1.36; N 1.71 3.08 -0.32; Si 2.69 0.28 -2.29; Si 2.73 -0.52 2.21"}, "hops": [{"top_eV": 0.92, "neighbours_at_the_top_Å": "N 2.00, N 2.03, N 2.06, N 2.50", "next_site_eV": 0.55, "neighbours_there_Å": "N 1.98, N 2.06, N 2.13, N 2.48", "guest_moves_Å": 1.2, "film's_largest_move_Å": 0.9, "lesser_sites_passed": 1}, {"top_eV": 1.01, "neighbours_at_the_top_Å": "N 1.99, N 2.08, N 2.11, N 2.46", "next_site_eV": 0.69, "neighbours_there_Å": "N 2.06, N 2.10, N 2.12, N 2.43", "guest_moves_Å": 0.1, "film's_largest_move_Å": 1.0}, {"top_eV": 3.26, "neighbours_at_the_top_Å": "N 1.97, N 2.06, N 2.29, Si 2.39, Si 2.44", "next_site_eV": 1.07, "neighbours_there_Å": "N 1.89, N 2.07, N 2.26, Si 2.37, N 2.49", "guest_moves_Å": 5.8, "film's_largest_move_Å": 0.4, "lesser_sites_passed": 4}, {"top_eV": 1.62, "top_is": "the highest point of a pull or a band, as no saddle converged", "neighbours_at_the_top_Å": "N 1.91, N 2.07, N 2.22, Si 2.38, N 2.41", "next_site_eV": 1.27, "neighbours_there_Å": "N 1.96, N 2.14, N 2.19, N 2.33, Si 2.45, N 2.67, Si 2.69", "guest_moves_Å": 0.3, "film's_largest_move_Å": 0.8}, {"top_eV": 2.27, "neighbours_at_the_top_Å": "N 2.13, N 2.17, N 2.34, Si 2.36, Si 2.41, N 2.42, N 2.47", "next_site_eV": 1.99, "neighbours_there_Å": "N 2.03, N 2.08, N 2.12, N 2.44, Si 2.46, N 2.54", "guest_moves_Å": 1.9, "film's_largest_move_Å": 0.5}, {"top_eV": 3.41, "neighbours_at_the_top_Å": "N 2.14, N 2.14, N 2.18, Si 2.36, Si 2.38, Si 2.49, N 2.60, N 2.64", "next_site_eV": 2.4, "neighbours_there_Å": "N 1.93, N 1.96, N 2.11, Si 2.38", "guest_moves_Å": 3.2, "film's_largest_move_Å": 0.8, "lesser_sites_passed": 2}], "film's_bonds_changed_at_the_end": {"broken": {"Si–N": 3}, "made": {"Si–N": 3}}, "lasting_change_in_the_film_eV": -1.28}}, "cell 3": {"search": "4 paths that a learned potential proposed, 316 pulls and 20 bands met 69 sites and 25 converged saddles, in 8,248 force calls, of which the last 4,920 gained little or nothing.", "barrier_eV": {"r²SCAN": 3.26, "r²SCAN+rVV10": 3.31, "PBEsol": 2.68, "HSE06": 3.44, "DD-PBE0": 3.42}, "r²SCAN": {"lowest_site": {"film's_bonds_changed": {"broken": {"Si–N": 1}}, "neighbours_Å": "N 2.14, N 2.18, N 2.20, N 2.43", "guest's_Bader_charge_e": 1.36, "cell's_moment_μB": 4.0, "guest's_Hirshfeld_moment_μB": 4.49, "lowest_empty_level": {"over_the_film's_valence_edge_eV": 1.93, "share_on_the_guest": 0.75}, "film's_strain_energy_eV": 2.32, "atoms_within_3.6_Å_of_the_guest_xyz": "N 1.45 -1.05 1.16; N -0.48 0.05 -2.13; N -2.05 -0.80 -0.14; N -0.67 0.21 2.33; Si 0.23 -1.29 2.28; Si -1.67 -2.39 -0.24; Si -0.04 -1.64 -2.58; N -0.58 -2.72 1.34; Si 0.69 1.19 -2.79; N 1.56 -1.82 -2.12; Si -3.23 0.36 -0.34; N 1.99 1.81 -2.00; Si 0.25 1.70 2.90; N -2.96 1.34 1.09; N -0.96 -2.81 -1.76; Si -2.48 0.42 2.46; Si -1.76 1.01 -2.92"}, "highest_top": {"distance_from_the_lowest_site_Å": 9.3, "film's_bonds_changed_since_then": {"broken": {"Si–N": 2}, "made": {"Si–N": 2}}, "neighbours_Å": "N 1.80, N 1.87, Si 2.35, N 2.46", "guest's_Bader_charge_e": 1.11, "cell's_moment_μB": 4.0, "guest's_Hirshfeld_moment_μB": 3.68, "highest_filled_level": {"over_the_film's_valence_edge_eV": -0.5, "share_on_the_guest": 0.31}, "lowest_empty_level": {"over_the_film's_valence_edge_eV": 2.09, "share_on_the_guest": 0.7}, "film's_strain_energy_eV": 6.01, "atoms_within_3.6_Å_of_the_guest_xyz": "N -1.05 0.64 1.32; N 0.75 -0.23 -1.69; Si -0.95 -2.14 0.23; N -0.56 2.34 -0.52; Si -0.30 2.17 1.19; Si 1.57 -1.63 -1.27; N 0.36 -2.70 -0.68; N 1.39 1.86 1.62; N 2.71 -1.53 0.00; Si -1.42 0.07 2.80; N -2.62 -1.80 -0.38; Si 1.39 0.73 -2.86; N -3.11 1.18 -0.35; Si -2.19 2.38 -1.09; Si 0.42 3.11 -1.74"}, "hops": [{"top_eV": 0.64, "neighbours_at_the_top_Å": "N 1.99, N 2.43, Si 2.97", "next_site_eV": 0.13, "neighbours_there_Å": "N 2.10, N 2.14, N 2.18, N 2.68", "guest_moves_Å": 0.3, "film's_largest_move_Å": 0.4, "lesser_sites_passed": 3}, {"top_eV": 3.01, "neighbours_at_the_top_Å": "N 2.04, N 2.06, N 2.07, N 2.22, Si 2.23, Si 2.37, N 2.60", "next_site_eV": 2.05, "neighbours_there_Å": "N 1.77, N 1.94, N 2.33, Si 2.41, N 2.65", "guest_moves_Å": 3.7, "film's_largest_move_Å": 1.1, "lesser_sites_passed": 1}, {"top_eV": 2.38, "neighbours_at_the_top_Å": "N 1.82, N 2.02, N 2.30, N 2.36, N 2.37, Si 2.98", "next_site_eV": 1.02, "neighbours_there_Å": "N 1.99, N 2.12, N 2.17, N 2.44, Si 2.45, N 2.58", "guest_moves_Å": 0.8, "film's_largest_move_Å": 1.1, "lesser_sites_passed": 1}, {"top_eV": 2.08, "neighbours_at_the_top_Å": "N 2.08, Si 2.25, N 2.27, N 2.38, N 2.51", "next_site_eV": 1.31, "neighbours_there_Å": "N 2.11, N 2.20, N 2.21, Si 2.38, N 2.51, N 2.62", "guest_moves_Å": 3.5, "film's_largest_move_Å": 0.3, "lesser_sites_passed": 2}, {"top_eV": 3.2, "neighbours_at_the_top_Å": "N 2.21, N 2.29, N 2.31, N 2.32, Si 2.44, N 2.50, N 2.67", "next_site_eV": 2.77, "neighbours_there_Å": "N 1.91, N 2.15, N 2.19, N 2.35, Si 2.47, Si 2.47", "guest_moves_Å": 2.1, "film's_largest_move_Å": 1.6, "lesser_sites_passed": 1}, {"top_eV": 3.26, "neighbours_at_the_top_Å": "N 1.80, N 1.87, Si 2.35, N 2.46", "next_site_eV": 2.38, "neighbours_there_Å": "N 2.00, N 2.10, N 2.27, N 2.38, Si 2.47, Si 2.56", "guest_moves_Å": 3.1, "film's_largest_move_Å": 0.7, "lesser_sites_passed": 2}], "film's_bonds_changed_at_the_end": {"broken": {"Si–N": 1}, "made": {"Si–N": 2}}, "lasting_change_in_the_film_eV": 1.28}}, "cell 4": {"search": "5 paths that a learned potential proposed, 594 pulls (97 of them drawing together atoms of the film that had lost a bond) and 18 bands met 153 sites and 45 converged saddles, in 19,190 force calls, of which the last 7,434 gained little or nothing.", "barrier_eV": {"r²SCAN": 4.16, "r²SCAN+rVV10": 4.14, "PBEsol": 3.8, "HSE06": 4.02, "DD-PBE0": 4.02}, "r²SCAN": {"lowest_site": {"film's_bonds_changed": {"broken": {"Si–N": 2}, "made": {"Si–N": 1}}, "neighbours_Å": "N 1.97, N 2.18, N 2.19, N 2.32, Si 2.47", "guest's_Bader_charge_e": 1.2, "cell's_moment_μB": 4.0, "guest's_Hirshfeld_moment_μB": 3.9, "highest_filled_level": {"over_the_film's_valence_edge_eV": -0.28, "share_on_the_guest": 0.35}, "lowest_empty_level": {"over_the_film's_valence_edge_eV": 1.85, "share_on_the_guest": 0.31}, "film's_strain_energy_eV": 2.4, "atoms_within_3.6_Å_of_the_guest_xyz": "N -0.08 -0.97 1.71; N 0.05 1.21 -1.81; N 1.64 1.43 0.28; N 0.90 -2.07 -0.51; Si -2.21 1.11 0.16; Si 0.22 -2.50 1.05; Si 0.86 2.55 -0.82; N -1.52 1.82 1.59; Si 1.09 0.14 -2.81; Si 0.74 -0.47 3.11; Si 0.19 -2.65 -2.00; N 2.65 0.15 -2.05; Si 2.04 1.92 1.88; N -2.32 2.30 -1.06; Si 2.99 1.41 -0.93; Si -1.44 1.96 -2.50; N 0.45 -1.45 -3.16; N 2.21 0.45 2.74"}, "highest_top": {"distance_from_the_lowest_site_Å": 8.8, "film's_bonds_changed_since_then": {"broken": {"Si–N": 4}, "made": {"Si–N": 3}}, "neighbours_Å": "N 1.78, N 1.90, N 2.14", "guest's_Bader_charge_e": 1.26, "cell's_moment_μB": 4.0, "guest's_Hirshfeld_moment_μB": 4.17, "film's_strain_energy_eV": 5.13, "atoms_within_3.6_Å_of_the_guest_xyz": "N 0.25 1.51 -0.91; N -0.72 -1.57 0.80; N 1.54 -0.16 1.47; Si 0.11 -1.12 2.22; Si -1.26 1.49 -1.72; Si 0.19 -2.63 -0.19; N 1.85 -2.03 -0.35; Si 2.78 -0.68 0.22; N -2.40 0.10 -1.58; N -0.76 0.18 2.96; Si 1.39 2.66 -0.60; Si -3.12 -0.88 -0.25; Si 2.09 1.38 2.09; N -0.49 -2.68 -1.85; N 1.19 -0.75 -3.07; N 2.70 2.15 0.59"}, "hops": [{"top_eV": 1.83, "top_is": "the highest point of a pull or a band, as no saddle converged", "neighbours_at_the_top_Å": "N 1.98, N 2.00, N 2.12, N 2.66", "next_site_eV": 0.35, "neighbours_there_Å": "N 1.98, N 2.17, N 2.21, N 2.53, N 2.63", "guest_moves_Å": 0.2, "film's_largest_move_Å": 1.2, "lesser_sites_passed": 1}, {"top_eV": 2.87, "neighbours_at_the_top_Å": "N 2.07, N 2.11, N 2.17, N 2.55", "next_site_eV": 0.21, "neighbours_there_Å": "N 2.04, N 2.12, N 2.23, N 2.29", "guest_moves_Å": 6.2, "film's_largest_move_Å": 0.3}, {"top_eV": 1.69, "neighbours_at_the_top_Å": "N 2.05, N 2.13, N 2.19, N 2.28", "next_site_eV": 1.1, "neighbours_there_Å": "N 2.07, N 2.17, N 2.18, N 2.26", "guest_moves_Å": 0.1, "film's_largest_move_Å": 1.4, "lesser_sites_passed": 1}, {"top_eV": 2.82, "neighbours_at_the_top_Å": "N 1.98, N 2.15, N 2.22, Si 2.56, N 2.59, N 2.60, N 2.61", "next_site_eV": 2.4, "neighbours_there_Å": "N 2.02, N 2.09, N 2.19, N 2.35, Si 2.97", "guest_moves_Å": 2.6, "film's_largest_move_Å": 0.6}, {"top_eV": 4.16, "neighbours_at_the_top_Å": "N 1.78, N 1.90, N 2.14", "next_site_eV": 3.41, "neighbours_there_Å": "N 1.88, N 2.17, N 2.19, N 2.23, Si 2.42, N 2.64", "guest_moves_Å": 2.8, "film's_largest_move_Å": 0.3}, {"top_eV": 3.98, "neighbours_at_the_top_Å": "N 1.89, N 2.04, N 2.09, N 2.66", "next_site_eV": 1.37, "neighbours_there_Å": "N 1.98, N 2.18, N 2.20, N 2.45", "guest_moves_Å": 7.0, "film's_largest_move_Å": 1.0, "lesser_sites_passed": 4}], "film's_bonds_changed_at_the_end": {"broken": {"Si–N": 2}, "made": {"Si–N": 3}}, "lasting_change_in_the_film_eV": 1.49}}}, "doubts": ["Some of these results are doubtful; see the notes after them."], "notes_on_the_results": {"doubts": ["At the lowest site in cell 1, the guest binds to or undoes a flaw of the cell's own (N with 2 bonds, N with 4 bonds, Si with 5 bonds), which may hold some of the charge, and may be rarer in a real film.", "At the lowest site in cell 2, the guest binds to or undoes a flaw of the cell's own (N with 2 bonds, N with 4 bonds), which may hold some of the charge, and may be rarer in a real film.", "At the lowest site in cell 3, the guest binds to or undoes a flaw of the cell's own (N with 2 bonds, N with 4 bonds), which may hold some of the charge, and may be rarer in a real film.", "In cell 3 the guest leaves the film damaged, so a lower way probably exists, which may be a collective one.", "At the lowest site in cell 4, the guest binds to or undoes a flaw of the cell's own (N with 2 bonds, N with 4 bonds), which may hold some of the charge, and may be rarer in a real film.", "In cell 4 the guest leaves the film damaged, so a lower way probably exists, which may be a collective one."]}, "run_times": ["further relaxations at one charge, in r²SCAN at the searches' cutoff, in our DFT code, 4 runs (113 atoms): 82 to 125 s each on one H100.", "a stretch of the search for hops, in r²SCAN at the searches' cutoff, in our DFT code, 8 runs (113 atoms): 537 to 2,780 s each on one H100.", "searches for saddles and their ends with a learned potential, and not DFT, 8 runs (113 atoms): 231 to 441 s each on one shared H100.", "saddles from proposed paths, in r²SCAN at the searches' cutoff, in our DFT code, 4 runs (113 atoms): 84 to 231 s each on one H100.", "bands that could complete a lower chain, in r²SCAN at the searches' cutoff, in our DFT code, 3 runs (113 atoms): 86 to 102 s each on one H100.", "single points in r²SCAN, with the search for lower states, in our DFT code, 15 runs (112 to 113 atoms): 76 to 657 s each on 8 vCPUs (AMD EPYC 9755).", "single points in r²SCAN, then r²SCAN+rVV10, then PBEsol, with the search for lower states, in our DFT code, 11 runs (113 atoms): 147 to 240 s each on 8 vCPUs (AMD EPYC 9755).", "single points in HSE06, then DD-PBE0, with the search for lower states, in our DFT code, 11 runs (113 atoms): 24 to 31 s each on one H100.", "relaxations of the film with the guest taken out, in r²SCAN at the searches' cutoff, in our DFT code, 4 runs (112 atoms): 125 to 253 s each on 4 vCPUs (AMD EPYC 9755)."]}